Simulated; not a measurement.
{"formula": "TiTa3Ge2C2", "space_group": "P3m1", "property": "plasma frequency and Fermi velocity", "method": {"name": "r²SCAN", "program": "The DFT code and BoltzTraP2 26.3.1", "known_error": "In our tests on 28 metals, its plasma frequencies missed the measured ones by 13% in the median and were mostly too high, most of all in the magnets Fe and FeSn, at 1.7 and 2.6 times the measured."}, "notes": ["BoltzTraP2 interpolated the bands from 216 irreducible k-points. The sums over the Fermi surface are at 300 K, without spin–orbit coupling. The plasma frequency is Drude's, unscreened. All electrons are taken to have one mean free path λ, which isn't calculated. Correlations that make electrons heavier are left out."], "structure": {"cell": {"a": 3.197, "c": 12.595}, "sites": [["Ti", "1a", 0, 0, 0], ["Ta", "1a", 0, 0, 0.3164], ["Ta", "1b", "1/3", "2/3", 0.503], ["Ta", "1b", "1/3", "2/3", 0.8166], ["Ge", "1a", 0, 0, 0.6596], ["Ge", "1b", "1/3", "2/3", 0.1561], ["C", "1c", "2/3", "1/3", 0.4093], ["C", "1c", "2/3", "1/3", 0.9114]], "relaxed_in": "r²SCAN", "starting_structure": "a calculated one from the Open Quantum Materials Database"}, "values": {"plasma_frequency_eV": 4.57, "rms_fermi_velocity_1e5_m_per_s": 4.92, "resistivity_times_mean_free_path_1e-16_ohm_m2": 13.5, "lowest_plasma_frequency_eV": 3.63, "highest_plasma_frequency_eV": 4.98, "resistivity_times_mean_free_path_along_best_axis_1e-16_ohm_m2": 11.2, "resistivity_times_mean_free_path_along_worst_axis_1e-16_ohm_m2": 22.9}, "ground_state": {"method": "r²SCAN", "program": "dft", "energy_above_hull_meV_per_atom": 10, "magnetic_order": "none"}, "notes_on_the_results": {"notes": ["The plasma frequency is 4.98 eV in the ab plane and 3.63 along c, with a root mean square of 4.57. On their own k-mesh, these sums have 0.46 states per eV and atom at the Fermi level.", "The resistivity times λ is 11.2 × 10⁻¹⁶ Ω m² in the ab plane and 22.9 along c, with a harmonic mean of 13.5."]}, "run_times": {"this_property": ["r²SCAN single point with band energies (8 atoms, 576 k-points, bands at 100 k-points): 22 s on 4 vCPUs (AMD EPYC).", "r²SCAN single point with band energies, 2 runs (8 atoms, 576 k-points): 12 s (bands at 216 k-points) and 14 s (bands at 320 k-points) on 16 vCPUs (AMD EPYC).", "BoltzTraP2, band interpolation and Boltzmann transport, 2 runs (8 atoms, 6 bands): 7 s (100 irreducible k-points) and 7 s (216 irreducible k-points) on 4 vCPUs (AMD EPYC).", "Together these used 9.3 vCPU-minutes."]}}